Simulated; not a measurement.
{"formula": "VIrGa", "space_group": "P-62m", "property": "electric field gradients and quadrupole couplings", "method": {"name": "r²SCAN", "program": "dft", "known_error": "These runs use the DFT code's usual PAW data, as the ground state did."}, "notes": ["The gradients are for atoms at rest. Vzz is the tensor's principal value of largest size. A coupling is the size of eQVzz/h, for the isotope's tabulated quadrupole moment Q (Stone, IAEA, INDC(NDS)-0833, 2021). A site's number counts its element's sites in the structure's order.", "Spin–orbit coupling is left out, which can move the gradients at and beside Ir. In our tests it moved some heavy elements' by next to nothing, and Bi's in Bi₂Se₃ by over half.", "The gradients are those of the magnetic state, whose order, uneven filling of the orbitals or slight distortion can give a site a gradient or an asymmetry that the structure's symmetry forbids. Where it makes a site's atoms differ, the largest is given. An NQR line leaves out the hyperfine field of that order, which would split it."], "caution": "Some of these results are doubtful; see the notes after them.", "structure": {"cell": {"a": 7.208, "c": 2.814}, "sites": [["V", "3f", 0.365, 0, 0], ["Ir", "1a", 0, 0, 0], ["Ir", "2d", "1/3", "2/3", 0.5], ["Ga", "3g", 0.7015, 0, 0.5]], "relaxed_in": "r²SCAN", "starting_structure": "a calculated one from the Open Quantum Materials Database"}, "values": {"sites": {"V": {"Vzz_1e21_V_per_m2": 5.12, "asymmetry": 0.33, "isotope": "51V", "quadrupole_coupling_size_MHz": 6.44, "highest_NQR_line_MHz": 1.37}, "Ir1": {"Vzz_1e21_V_per_m2": 8.41, "asymmetry": 0.02, "Vzz_axis": "along c (towards a neighbouring Ir)", "isotope": "191Ir", "quadrupole_coupling_size_MHz": 166, "highest_NQR_line_MHz": 82.9}, "Ir2": {"Vzz_1e21_V_per_m2": 5.64, "asymmetry": 0.06, "Vzz_axis": "along c (towards a neighbouring Ir)", "isotope": "191Ir", "quadrupole_coupling_size_MHz": 111, "highest_NQR_line_MHz": 55.7}, "Ga": {"Vzz_1e21_V_per_m2": 8.57, "asymmetry": 0.1, "isotope": "69Ga", "quadrupole_coupling_size_MHz": 35.4, "highest_NQR_line_MHz": 17.7}}}, "ground_state": {"method": "r²SCAN", "program": "dft", "energy_above_hull_meV_per_atom": 2, "magnetic_order": "antiferromagnetic", "kind_of_order_is_decided_in_this_method": false}, "notes_on_the_results": {"notes": ["By Löwdin's projections in the DFT code, Ir1's d orbitals hold 8.02 electrons, and dxy + dx²−y² − (dxz + dyz)/2 − dz² is −0.04, with z along the axis of Vzz; Ir2's d orbitals hold 7.98 electrons, and dxy + dx²−y² − (dxz + dyz)/2 − dz² is +0.03, with z along the axis of Vzz. These counts move charge from anions to cations, so they compare only between sites with like neighbours, and to about 0.03 electron. A positive imbalance makes Vzz more positive, but uneven p orbitals, which aren't counted, often outweigh it.", "The gradient at Ir1 and Ir2 is less sure than the known error says.", "At V and Ga, a coarser mesh of k-points may change the gradient by up to a quarter, or by 0.04 × 10²¹ V/m² where it is small.", "The remaining notes are on the crystal's structure and ground state.", "Only some starts reach its moments, and DFT often gives such a metal moments that the real one lacks, so this one's may not be real."]}, "run_times": {"this_property": ["r²SCAN single point with electric field gradients (18 atoms, 784 k-points, spin-polarised): 5.7 min on 16 vCPUs (Intel Xeon).", "r²SCAN single point with electric field gradients on a coarser k-mesh as a check (18 atoms, 432 k-points, spin-polarised): 3.2 min on 16 vCPUs (Intel Xeon).", "r²SCAN single point (18 atoms, 480 k-points, spin-polarised): 3.9 min on 16 vCPUs (AMD EPYC).", "Together these used 3.4 vCPU-hours."]}}